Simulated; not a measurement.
{"formula": "Sn2SeS", "space_group": "Pmn2_1", "property": "dielectric response", "method": {"name": "r²SCAN perturbation theory for the field, and r²SCAN+rVV10 finite displacements for the vibrations, at 0 K", "program": "dft", "known_error": "In our tests against measurements, in r²SCAN, electronic permittivities of main-group and closed-shell compounds were typically 4% too high (65 crystals), and static ones from 20 to 40 were 16% off (20, mostly measured at room temperature)."}, "notes": ["In our tests on crystals that have gaps under 1.5 eV and no Pb or Bi, the electronic permittivity was up to 40% off.", "The indices and the reflectance, at normal incidence, hold well below the gap and above the vibrations, and the polarisability is by Clausius and Mossotti's relation. A single permittivity is a mean over directions, and the single index and the reflectance follow from the mean electronic permittivity. The principal indices are listed lowest first, and the birefringence is their spread.", "Tensors have x along a and y in the plane of a and b, and a Born tensor is that of the atom at its site's listed position, with a row for each direction of the field. An element's sites are numbered in the structure's order.", "The listed frequencies are harmonic, at Γ and transverse, with each degenerate set given once. Stability away from Γ wasn't calculated.", "The static permittivity is for a cell that keeps its shape, so it leaves out any part from a piezoelectric strain.", "The values leave out spin–orbit coupling."], "caution": "Some of these results are doubtful; see the notes after them.", "values": {"static_permittivity": 29.2, "electronic_permittivity": 13.8, "ionic_permittivity": 15.4, "refractive_index": 3.71, "principal_refractive_indices": [3.59, 3.68, 3.855], "birefringence": 0.264, "reflectance_below_the_gap": 0.331, "electronic_polarisability_Å3_per_formula_unit": 20.0, "static_permittivity_tensor": [[34.8, 0, 0], [0, 27.8, 0], [0, 0, 25.0]], "electronic_permittivity_tensor": [[14.9, 0, 0], [0, 13.5, 0], [0, 0, 12.9]], "born_charges_e": [{"site": "Sn1", "mean": 3.5, "tensor": [[3.63, 0, 0], [0, 4.05, -0.1], [0, 0.83, 2.82]]}, {"site": "Sn2", "mean": 3.54, "tensor": [[3.97, 0, 0], [0, 3.19, 0.17], [0, -0.57, 3.47]]}, {"site": "Se", "mean": -3.5, "tensor": [[-3.87, 0, 0], [0, -3.25, 0.61], [0, 0.63, -3.38]]}, {"site": "S", "mean": -3.54, "tensor": [[-3.72, 0, 0], [0, -3.99, -0.93], [0, -0.75, -2.91]]}], "infrared_active_frequencies_cm-1": [38, 42, 56, 65, 75, 88, 96, 125, 145, 148, 150, 165, 171, 197, 225, 233, 263], "permittivity_that_each_adds": [0.1, 0.01, 0.02, 0.19, 0.49, 0.02, 0.61, 4.19, 3.2, 0.06, 1.82, 0.48, 2.44, 0.44, 0.05, 0.52, 0.81], "other_optical_frequencies_cm-1": [55, 66, 143, 203], "highest_polar_longitudinal_frequency_cm-1": 295}, "structure": {"cell": {"a": 4.038, "b": 11.342, "c": 4.524}, "sites": [["Sn", "2a", 0, 0.1278, 0], ["Sn", "2a", 0, 0.6364, 0.2549], ["Se", "2a", 0, 0.3952, 0.349], ["S", "2a", 0, 0.9019, 0.8756]], "relaxed_in": "r²SCAN+rVV10", "starting_structure": "a calculated one from the Open Quantum Materials Database"}, "ground_state": {"method": "r²SCAN+rVV10", "program": "dft", "energy_above_hull_meV_per_atom": 5, "magnetic_order": "none"}, "notes_on_the_results": {"notes": ["Light that passes straight through the layers has indices of 3.590 and 3.855, which differ by 0.264. The least direct gap is only 1.20 eV in r²SCAN+rVV10, whose gaps are usually too narrow, so the electronic permittivity and the figures that grow with it may be too large. In our tests r²SCAN's ε∞ was 7% above measurement in GaAs, but 29% in Cu₂O, whose band edge has d states.", "For a field straight across the layers the static permittivity is 27.8. Of the 15.4 that the ions add to the mean permittivity, 4.19 comes from the vibration at 125 cm⁻¹ (kinetic energy 60% Se and 39% Sn), 3.20 from that at 145 cm⁻¹ (57% Se and 35% Sn) and 2.44 from that at 171 cm⁻¹ (81% S and 18% Sn). The lowest vibration that adds 0.1 or more is at 65 cm⁻¹ (75% Sn and 23% Se), and adds 0.19. The polar vibrations' mean frequency, weighted by what each adds and taken over inverse squares, is 134 cm⁻¹. That leaves out those under 42 cm⁻¹, which together add only 0.10.", "The lowest optical vibration's kinetic energy is 79% Sn and 11% Se, and the highest one's 75% S and 19% Sn.", "The remaining notes are on the crystal's structure and ground state.", "At its size, the gap in r²SCAN+rVV10 is typically 20 to 40% too narrow, by our tests, and can be under half the real one."]}, "run_times": {"this_property": ["r²SCAN+rVV10 finite-difference Γ-point phonons with their ground state (8 atoms, 100 k-points): 75 s on 16 vCPUs (Intel Xeon).", "r²SCAN DFPT permittivity and Born charges with their ground state (8 atoms, 100 k-points, 440-point k-mesh for the density and further k-points of its own for the field's response): 2.0 min on 16 vCPUs (Intel Xeon).", "Together these used 52 vCPU-minutes."]}}